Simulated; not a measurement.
{"formula": "Ca2SiB2O7", "space_group": "P-42_1m", "property": "surface energy and band edges", "of": {"face": "(1 1 1)", "terminations": ["O, with 2 B at 0.42 Å beneath it as cut", "Ca, with BO2 at 0.10 Å beneath it as cut"]}, "method": {"name": "r²SCAN on a slab", "program": "dft"}, "notes": ["The cut breaks 18.6 Ca–O (2.33 to 2.58 Å) and 4.3 B–O (1.46 to 1.58 Å) bonds per nm², for the two new faces together.", "The slab's two sides differ, so its energy and stress are their means, and any pair of numbers is in the order of the terminations.", "The slab is bare and stoichiometric. A learned potential (PET-OMat) chose its cut.", "The remaining notes are on the crystal's structure and ground state.", "The gap in r²SCAN is typically 20 to 30% too narrow, by our tests."], "caution": "Some of these results are doubtful; see the notes after them.", "structure": {"cell": {"a": 7.103, "c": 4.806}, "sites": [["Ca", "4e", 0.1604, 0.6604, 0.4895], ["Si", "2a", 0, 0, 0], ["B", "4e", 0.3671, 0.8671, 0.0381], ["O", "2c", 0, 0.5, 0.8413], ["O", "4e", 0.3559, 0.8559, 0.7513], ["O", "8f", 0.0788, 0.1763, 0.813]], "relaxed_in": "r²SCAN", "starting_structure": "a measured one from the Crystallography Open Database", "slab": {"atoms": 120, "thickness_A": 17.4, "surface_cell": {"a": 8.58, "b": 8.58, "gamma": 71.7}}}, "values": {"mean_surface_energy_J_per_m2": null, "ionisation_energy_eV": null, "electron_affinity_eV": null}, "ground_state": {"method": "r²SCAN", "program": "dft", "energy_above_hull_meV_per_atom": 0, "magnetic_order": "none"}, "notes_on_the_results": {"notes": ["As cut, the slab has an electric field inside, from a polar cut or from charge that passes between its sides, and it wasn't relaxed. Another termination of this face needn't have one. Such a field tilts a slab's levels, and makes its energy depend on its thickness. So its figures are unreliable, and none is given as a value."], "on_the_method": {"known_error": "None applies, since it gives no value."}}, "run_times": {"this_property": ["The learned potential PET-OMat, first guess at the structure, which DFT may not use (24 atoms): 12 s on 4 vCPUs (AMD EPYC).", "The learned potential PET-OMat, screening and relaxations of candidate slabs, 4 runs (at most 128 atoms): from 2.2 min (1 face) to 14 min (12 faces) on 16 vCPUs, summing to 22 min.", "r²SCAN relaxation in a fixed cell, 6 runs (cell with vacuum): from 28 s (48 atoms, 12 k-points, 7 steps) to 2.0 min (144 atoms, 6 k-points, 7 steps) on 16 vCPUs (AMD EPYC), summing to 6.3 min.", "r²SCAN single point, 6 runs: from 17 s (24 atoms, 63 k-points) to 81 s (96 atoms, 6 k-points, cell with vacuum) on 4 vCPUs, summing to 3.9 min.", "r²SCAN single point, 11 runs: from 19 s (48 atoms, 15 k-points, cell with vacuum) to 5.3 min (120 atoms, 49 k-points, cell with vacuum) on 16 vCPUs (AMD EPYC), summing to 17 min.", "r²SCAN single point with band energies, 3 runs (cell with vacuum): from 71 s (72 atoms, 15 k-points, bands at 22 k-points) to 3.6 min (144 atoms, 6 k-points, bands at 14 k-points) on 16 vCPUs (AMD EPYC), summing to 6.9 min.", "r²SCAN single point with band energies, 2 runs (24 atoms, bands at 1 k-point): 12 s (36 k-points) and 13 s (45 k-points) on 4 vCPUs (AMD EPYC).", "HSE06 single point with band energies (24 atoms, 36 k-points, bands at 1 k-point): 25 s on 16 vCPUs (AMD EPYC).", "HSE06 single point (96 atoms, 4 k-points, cell with vacuum): 34 min on 32 vCPUs (AMD EPYC).", "HSE06 single point (48 atoms, 6 k-points, cell with vacuum): 4.8 min on 16 vCPUs (AMD EPYC).", "Together these used 34 vCPU-hours.", "These runs were for 5 cuts of its faces together."]}}